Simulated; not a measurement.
{"formula": "Co5Si", "space_group": "C2/m", "property": "relaxed structure and formation energy", "method": {"name": "r²SCAN", "program": "dft", "known_error": "On magnetic metals in our tests, it missed measured formation enthalpies by 0.08 eV per atom and volumes by 2% on average. Its competing phases and elements may have used any of our builds. Put on one zero, their energies agreed within 0.13 meV per atom in nine of ten, but about one magnetic run in fifty ended in another state."}, "notes": ["A learned potential took the relaxation's first steps, and DFT finished it. No distortion of lower symmetry was looked for, except any that an order of spins or orbitals brings, so the crystal may be unstable against one.", "The hull is built from a list of measured and predicted phases of these elements, in the same method. Most of those were relaxed by a learned potential and then loosely by DFT, which in a few left the potential's cell as it was.", "In our tests the cohesive energies of 22 transition metals missed by 0.4 eV per atom on average, and a compound carries its elements' errors in proportion.", "The states at the Fermi level are averaged over about 0.1 eV.", "A label such as Co1 counts that element's sites, in the structure's order.", "The formation energy is relative to ferromagnetic fcc Co (lower in r²SCAN than its usual form) and diamond Si.", "r²SCAN puts the magnetic metals Cr, Fe and Co too low in energy beside many of their compounds, so one that has been made can seem unstable, most of all where that element is among its competing phases. In our tests, the formation energies of CoSb, Co₂P, Zr₂Co, HfCo₂, FeGe, FeSi and Cr₃Si lay about 0.1 to 0.2 eV per atom above measured ones, but those of Pt's alloys with Cr or Fe (CrPt₃, FePt, FePt₃ and Fe₃Pt) lay about as far below.", "r²SCAN can give a metal moments that are too large, or that the real one lacks, and can choose the wrong order."], "structure": {"cell": {"a": 8.799, "b": 2.8, "c": 5.546, "beta": 108.41}, "sites": [["Co", "2a", 0, 0, 0], ["Co", "4i", 0.3378, 0, 0.1746], ["Co", "4i", 0.3382, 0, 0.6644], ["Si", "2c", 0, 0, 0.5]], "relaxed_in": "r²SCAN", "before_relaxation": {"source": "a calculated one from the Alexandria database", "space_group": "Cm", "cell": {"a": 9.073, "b": 2.563, "c": 5.781, "beta": 105.42}, "sites": [["Co", "2a", 0, 0, 0], ["Co", "2a", 0.047, 0, 0.602], ["Co", "2a", 0.3291, 0, 0.665], ["Co", "2a", 0.3813, 0, 0.2654], ["Co", "2a", 0.6623, 0, 0.3318], ["Si", "2a", 0.7143, 0, 0.9294]]}}, "values": {"formation_energy_eV_per_atom": -0.121, "energy_above_hull_meV_per_atom": 39, "cohesive_energy_eV_per_atom": 4.84, "band_gap_eV": 0.0, "states_at_fermi_level_per_eV_per_atom": 0.65, "unenhanced_sommerfeld_coefficient_mJ_per_K2_per_mol_of_atoms": 1.52, "density_g_per_cm3": 8.27, "volume_Å3_per_atom": 10.8, "magnetic_order": "ferromagnetic", "kind_of_order_is_decided_in_this_method": true, "net_moment_μB_per_formula_unit": 8.35, "dimensions_of_bonding": 3, "is_polar": false, "nearest_neighbours_Å": {"Co–Si": 2.37, "Co–Co": 2.4}, "neighbours": {"Co1": "12 Co (8 at 2.40 to 2.41 and 4 at 2.80 to 2.82 Å) and 2 Si at 2.77 Å", "Co2": "2 Si at 2.37 Å and 12 Co at 2.41 to 2.83 Å", "Co3": "3 Si (2 at 2.37 and 1 at 2.82 Å) and 11 Co at 2.40 to 2.83 Å", "Si": "12 Co (8 at 2.37, 2 at 2.77 and 2 at 2.82 Å) and 2 Si at 2.80 Å"}, "lowest_mixture_of_other_formulas": [{"formula": "Co3Si", "space_group": "Fm-3m", "share_of_atoms": 0.667, "formation_energy_eV_per_atom": -0.24, "structure_is_by_analogy": true}, {"formula": "Co", "share_of_atoms": 0.333}], "energy_above_that_mixture_meV_per_atom": 39}, "notes_on_the_results": {"notes": ["The crystal's relaxation began in space group Cm with 6 atoms in the primitive cell, and ended within 0.03 Å of the higher symmetry of space group C2/m.", "Another structure of this formula, one from Alexandria in space group Pmmn, lies 33 meV per atom above the crystal."]}, "run_times": {"relaxation_and_ground_state": ["The learned potential PET-OMat, first guess at the structure, which DFT may not use (6 atoms): 9 s on 4 vCPUs (AMD EPYC).", "r²SCAN single point, 17 runs (6 atoms): from 8 s (525 k-points, light settings) to 38 s (480 k-points, spin-polarised, light settings) on 4 vCPUs (AMD EPYC), summing to 5.3 min.", "r²SCAN single point, 23 runs (spin-polarised): from 7 s (12 atoms, 270 k-points, light settings) to 20 s (12 atoms, 320 k-points, light settings) on 16 vCPUs, summing to 4.9 min.", "r²SCAN relaxation, 6 runs (spin-polarised): from 21 s (6 atoms, 1,470 k-points, 4 steps) to 67 s (12 atoms, 330 k-points, 10 steps) on 16 vCPUs, summing to 3.8 min.", "r²SCAN single point with band energies, 2 runs (6 atoms, 1,470 k-points, spin-polarised): 24 s (bands at 436 k-points) and 31 s (bands at 437 k-points) on 16 vCPUs (AMD EPYC).", "Together these used 2.9 vCPU-hours."]}}